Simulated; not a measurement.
{"material": "amorphous SiO₂/largely crystalline HfO₂ with an oxide layer of 50% Gd and 50% Nb", "family": "dipole layers between amorphous silica and largely crystalline hafnia", "design": {"dopant": "Nb", "codopant": "Gd", "share": 50}, "added_cations_1e14_per_cm2": {"Gd": 3.63, "Nb": 3.63}, "method": "Learned potentials made this structure. NEP89 quenched the two films, and PET-MAD relaxed them, and then, with every mass set to 25 u, melted the middle of the stack at 5000 K, held it at 3200 K for 4.5 ps, cooled it to 1400 K in 9 ps and then to 100 K, and relaxed it. r²SCAN in VASP at 420 eV (PAW, Γ point, dipole correction) then relaxed it for up to 12 steps, towards 0.12 eV/Å. Atoms tagged 0 stayed where the potentials put them, and those tagged 2 moved as one body. A threshold shift is the vacuum step of a blank, which is the same stack with a layer of HfO₂, less this stack's. The learned potential is poor for open 4f shells, so it melted Y in place of Gd, and only the DFT relaxation tells the two apart. There Gd is trivalent, with its 4f electrons held in the core, so their levels are left out of the gap. Our DFT code has no PAW file of Eu, Gd or Yb with 4f in the core, so VASP calculated these cells. The undoped ones are our DFT code's.", "check_against_measurements": "This method missed its check: for six elements, differences between mean shifts were 0.32 V off, where 0.25 was allowed and predicting no change gives 0.44. That supports a large change's direction, and not its size. The other quantities are unchecked. Measured with Gd alone, in other stacks: about −0.35 V from a cap of unknown dose, though +0.11 V without the gate's silicon overlayer (Caraveo-Frescas et al., Applied Physics Letters, 2012). No measured shift was compared for Nb.", "limits": "There is no silicon channel, gate metal or fixed charge, and the layer was put at the interface by hand. The potentials have no explicit long-range electrostatics. PET-MAD's energies favour large dipoles more than r²SCAN's do, so it probably exaggerates differences between layers. The slab's free faces can set its gap. The melt's height is fixed by an assumed volume for each oxide, which the added thickness mostly repeats.", "note": "This is one small glass. Its step scatters from glass to glass by 0.6 to 1.2 V, depending on the layer, so only the mean of many is a prediction. A state's shares are of its weight inside VASP's PAW spheres, and another division would give other shares.", "zero_of_the_shifts": "The blank only adds HfO₂ to HfO₂, which should shift nothing, yet its vacuum step lies 0.26 ± 0.05 V from that of the stack with no layer, for an unknown cause. So the zero of these shifts is unsure by about that much, and those from the blank were mostly more negative than the measured ones. This layer's mean shift is negative from the blank and positive from the stack with no layer, so the calculation doesn't show which way it moves a threshold.", "threshold_shift_of_all_cells_V": {"mean": -0.213, "standard_error": 0.074, "cells": 127, "mean_from_the_stack_with_no_layer": 0.05}, "r2SCAN": {"vacuum_step_hafnia_less_silica_eV": -1.128, "slab_gap_eV": 3.266, "highest_filled_state_shares": {"O": 0.95, "Si": 0.0, "Hf": 0.05, "Gd": 0.0, "Nb": 0.0}, "lowest_empty_state_shares": {"O": 0.14, "Si": 0.0, "Hf": 0.04, "Gd": 0.01, "Nb": 0.81}, "threshold_shift_V": -0.816, "largest_force_left_eV_per_angstrom": 0.605, "dopants": {"Gd": {"effective_coordination_number": 4.95, "oxygen_bond_angstrom": 2.267, "share_of_its_oxygens_on_Si": 0.47, "share_of_its_oxygens_on_Hf": 0.18}, "Nb": {"effective_coordination_number": 4.46, "oxygen_bond_angstrom": 1.922, "share_of_its_oxygens_on_Si": 0.18, "share_of_its_oxygens_on_Hf": 0.47}}, "Si_O_Si_bridges": 42, "oxygens_on_one_Si": 12, "O_O_bonds": 0}, "structure_from_the_learned_potentials": {"cell_angstrom": [10.5, 10.5, 30.0], "elements": "O O O O O Si Si O Si Si Si Si O O O O O O Si O O O Si O Si Si O Si Si O O O O O O Si O O O O Si O O O O Si Si Si O O O Si Si Si O O O O O O O Si O O O Si O O Si Si O O Hf Hf O Hf Hf O Hf O O O O O Hf O O O O Hf O O Hf Hf Hf Hf Hf O Hf O O Hf Hf O O O O O O O O Hf O O Hf O Hf O O O O O Hf O O Hf O O O O O Hf O O O O Hf O Hf O O O Hf O O O O O Gd O O Gd Gd O O O O Nb O O O Nb O Nb O Nb Gd O", "tags": "111000101010110100111100010011000101110011101011010100111101110001110000212121122211121111122121111122212111222222222221211111122122211121121222111111111111111111111111", "positions_angstrom": [[7.417, 0.806, 10.005], [1.442, 7.652, 10.123], [10.317, 8.396, 12.597], [3.056, 2.138, 5.489], [9.836, 2.84, 7.782], [6.588, 8.017, 8.739], [9.688, 6.885, 12.544], [6.633, 6.939, 7.534], [2.844, 8.23, 9.561], [5.746, 5.693, 7.046], [5.787, 3.903, 12.443], [9.728, 3.36, 6.227], [9.317, 9.667, 10.617], [0.703, 0.957, 15.053], [7.892, 8.933, 8.584], [2.639, 0.431, 11.132], [4.562, 0.267, 6.656], [6.863, 2.815, 7.722], [6.558, 6.685, 11.642], [4.16, 3.872, 12.293], [5.45, 0.977, 17.436], [6.484, 7.338, 10.175], [1.737, 2.535, 6.323], [1.404, 1.349, 7.399], [3.181, 6.99, 6.902], [1.009, 6.069, 10.233], [0.522, 5.616, 8.731], [4.098, 9.515, 7.523], [9.692, 9.832, 12.175], [6.112, 6.199, 15.679], [2.936, 9.624, 8.675], [5.341, 8.984, 8.412], [10.031, 4.957, 6.353], [0.265, 0.629, 12.231], [1.696, 6.51, 6.501], [1.367, 1.39, 11.272], [3.765, 8.564, 10.851], [1.98, 4.834, 13.574], [3.284, 7.019, 8.537], [5.412, 4.876, 8.408], [3.86, 9.986, 11.612], [0.622, 1.683, 9.871], [6.388, 5.07, 11.472], [1.871, 3.975, 7.091], [6.544, 2.445, 12.134], [6.883, 3.196, 6.127], [2.542, 4.203, 12.221], [1.042, 1.224, 16.595], [3.531, 8.483, 6.4], [1.743, 2.768, 12.005], [0.426, 2.668, 5.367], [6.085, 4.61, 15.49], [5.512, 3.273, 8.522], [0.095, 1.511, 8.354], [10.269, 6.043, 11.284], [8.064, 7.046, 12.288], [2.178, 5.12, 10.883], [9.758, 6.233, 13.999], [6.562, 4.777, 5.998], [5.244, 0.264, 11.32], [3.708, 9.704, 13.203], [8.475, 10.22, 9.368], [9.449, 0.382, 8.257], [4.343, 6.039, 6.322], [8.344, 2.953, 5.519], [6.205, 1.473, 10.856], [5.446, 2.588, 9.955], [5.664, 7.331, 12.783], [0.892, 5.282, 7.193], [4.426, 1.811, 6.28], [4.299, 2.592, 7.703], [5.72, 2.302, 5.432], [7.397, 1.851, 24.203], [0.267, 3.382, 20.396], [2.144, 0.708, 24.622], [0.778, 7.344, 20.638], [3.897, 1.858, 24.203], [5.611, 9.499, 21.003], [9.382, 0.567, 19.415], [2.141, 5.961, 24.63], [0.394, 3.111, 22.624], [9.144, 8.401, 24.572], [7.331, 4.024, 16.396], [9.641, 9.384, 18.206], [4.008, 3.05, 20.483], [5.649, 0.707, 24.626], [2.031, 2.496, 16.905], [3.608, 8.457, 16.108], [0.791, 1.322, 19.782], [7.436, 2.948, 20.482], [9.151, 1.997, 20.822], [0.392, 5.636, 22.816], [3.892, 7.111, 24.2], [2.151, 10.431, 19.209], [9.145, 9.769, 23.094], [5.687, 5.59, 19.25], [7.414, 8.282, 20.402], [5.598, 4.342, 20.959], [8.965, 5.619, 19.178], [8.895, 9.759, 20.886], [9.142, 5.959, 24.633], [0.394, 1.854, 24.203], [5.646, 9.772, 23.098], [5.745, 1.786, 20.589], [5.644, 5.963, 24.63], [2.087, 9.338, 20.93], [2.554, 6.684, 20.988], [2.189, 3.764, 20.904], [7.397, 0.386, 22.805], [5.644, 3.15, 24.578], [9.145, 3.146, 24.586], [2.144, 9.775, 23.094], [2.141, 8.402, 24.566], [0.393, 8.362, 22.613], [7.395, 7.108, 24.202], [0.393, 0.389, 22.808], [9.144, 4.518, 23.111], [7.404, 3.109, 22.624], [5.64, 8.404, 24.572], [2.377, 5.712, 16.802], [3.895, 8.363, 22.614], [6.019, 9.55, 15.134], [4.021, 2.468, 17.11], [3.926, 9.39, 18.999], [0.454, 5.492, 19.844], [5.433, 0.248, 19.327], [9.647, 6.316, 17.337], [7.399, 8.358, 22.616], [3.893, 5.636, 22.817], [7.299, 4.332, 19.023], [3.898, 0.389, 22.81], [5.644, 4.524, 23.108], [2.146, 3.149, 24.578], [10.109, 1.376, 17.402], [8.993, 4.426, 20.999], [7.281, 6.837, 18.849], [0.392, 7.11, 24.2], [9.179, 7.196, 20.488], [3.959, 8.008, 20.568], [9.143, 0.703, 24.624], [7.008, 9.589, 18.827], [7.396, 5.635, 22.816], [2.141, 4.522, 23.107], [3.896, 3.111, 22.621], [3.516, 1.445, 19.269], [9.932, 3.518, 15.573], [1.75, 10.41, 17.276], [1.032, 7.765, 15.98], [0.785, 5.326, 15.25], [5.681, 6.966, 20.748], [3.831, 1.065, 15.442], [7.37, 10.382, 16.756], [7.049, 7.617, 14.419], [6.341, 4.232, 13.924], [8.589, 10.363, 13.195], [4.75, 3.831, 15.942], [4.099, 6.82, 18.63], [4.189, 9.87, 15.007], [8.146, 1.562, 15.707], [4.431, 3.886, 18.681], [9.776, 3.698, 18.498], [2.709, 7.346, 17.391], [1.411, 8.009, 18.709], [9.968, 8.091, 16.899], [7.848, 1.665, 18.598], [8.793, 2.964, 16.962], [9.543, 1.675, 14.049], [8.543, 8.619, 15.817]]}, "structure_after_r2SCAN": {"cell_angstrom": [10.5, 10.5, 30.0], "elements": "O O O O O Si Si O Si Si Si Si O O O O O O Si O O O Si O Si Si O Si Si O O O O O O Si O O O O Si O O O O Si Si Si O O O Si Si Si O O O O O O O Si O O O Si O O Si Si O O Hf Hf O Hf Hf O Hf O O O O O Hf O O O O Hf O O Hf Hf Hf Hf Hf O Hf O O Hf Hf O O O O O O O O Hf O O Hf O Hf O O O O O Hf O O Hf O O O O O Hf O O O O Hf O Hf O O O Hf O O O O O Gd O O Gd Gd O O O O Nb O O O Nb O Nb O Nb Gd O", "tags": "111000101010110100111100010011000101110011101011010100111101110001110000212121122211121111122121111122212111222222222221211111122122211121121222111111111111111111111111", "positions_angstrom": [[7.484, 0.824, 10.028], [1.459, 7.634, 10.134], [10.388, 8.353, 12.582], [3.056, 2.138, 5.489], [9.836, 2.84, 7.782], [6.588, 8.017, 8.739], [9.71, 6.869, 12.508], [6.633, 6.939, 7.534], [2.852, 8.228, 9.563], [5.746, 5.693, 7.046], [5.799, 3.931, 12.448], [9.728, 3.36, 6.227], [9.366, 9.632, 10.604], [0.699, 0.84, 15.04], [7.892, 8.933, 8.584], [2.718, 0.463, 11.026], [4.562, 0.267, 6.656], [6.863, 2.815, 7.722], [6.579, 6.732, 11.662], [4.17, 3.895, 12.33], [5.494, 0.983, 17.528], [6.427, 7.372, 10.189], [1.737, 2.535, 6.323], [1.404, 1.349, 7.399], [3.181, 6.99, 6.902], [1.05, 6.044, 10.228], [0.522, 5.616, 8.731], [4.098, 9.515, 7.523], [9.769, 9.792, 12.16], [6.16, 6.148, 15.71], [2.936, 9.624, 8.675], [5.341, 8.984, 8.412], [10.031, 4.957, 6.353], [0.368, 0.559, 12.201], [1.696, 6.51, 6.501], [1.416, 1.369, 11.234], [3.793, 8.555, 10.837], [1.898, 4.822, 13.51], [3.284, 7.019, 8.537], [5.412, 4.876, 8.408], [3.903, 9.998, 11.565], [0.61, 1.704, 9.872], [6.37, 5.115, 11.481], [1.871, 3.975, 7.091], [6.542, 2.467, 12.131], [6.883, 3.196, 6.127], [2.552, 4.193, 12.197], [0.99, 1.0, 16.603], [3.531, 8.483, 6.4], [1.788, 2.745, 11.971], [0.426, 2.668, 5.367], [6.112, 4.557, 15.505], [5.512, 3.273, 8.522], [0.095, 1.511, 8.354], [10.351, 5.971, 11.324], [8.131, 7.064, 12.148], [2.239, 5.093, 10.834], [9.611, 6.273, 14.006], [6.562, 4.777, 5.998], [5.304, 0.244, 11.272], [3.737, 9.747, 13.146], [8.5, 10.205, 9.379], [9.449, 0.382, 8.257], [4.343, 6.039, 6.322], [8.344, 2.953, 5.519], [6.247, 1.481, 10.853], [5.469, 2.582, 9.95], [5.815, 7.371, 12.906], [0.892, 5.282, 7.193], [4.426, 1.811, 6.28], [4.299, 2.592, 7.703], [5.72, 2.302, 5.432], [7.385, 1.762, 24.19], [0.286, 3.298, 20.4], [2.132, 0.618, 24.609], [0.771, 7.279, 20.622], [3.884, 1.769, 24.189], [5.596, 9.399, 20.996], [9.365, 0.493, 19.484], [2.129, 5.872, 24.617], [0.381, 3.022, 22.611], [9.132, 8.312, 24.558], [7.391, 4.023, 16.395], [10.008, 9.182, 18.686], [4.013, 2.944, 20.482], [5.636, 0.618, 24.612], [2.057, 2.169, 17.018], [3.76, 8.229, 16.046], [0.792, 1.246, 19.745], [7.447, 2.873, 20.489], [9.162, 1.919, 20.839], [0.379, 5.547, 22.802], [3.879, 7.022, 24.187], [2.107, 10.312, 19.171], [9.132, 9.68, 23.08], [5.729, 5.502, 19.294], [7.437, 8.211, 20.427], [5.6, 4.244, 20.958], [8.988, 5.561, 19.209], [8.848, 9.696, 20.959], [9.129, 5.87, 24.62], [0.381, 1.765, 24.19], [5.633, 9.683, 23.084], [5.761, 1.702, 20.579], [5.631, 5.874, 24.616], [2.042, 9.258, 20.879], [2.53, 6.635, 21.022], [2.201, 3.673, 20.886], [7.384, 0.297, 22.792], [5.631, 3.06, 24.564], [9.133, 3.057, 24.572], [2.131, 9.686, 23.081], [2.128, 8.313, 24.553], [0.381, 8.273, 22.6], [7.382, 7.019, 24.189], [0.381, 0.3, 22.794], [9.131, 4.429, 23.097], [7.391, 3.02, 22.611], [5.628, 8.314, 24.559], [2.52, 5.399, 16.725], [3.882, 8.274, 22.601], [6.179, 9.439, 15.136], [4.047, 2.367, 17.152], [3.917, 9.305, 19.0], [0.451, 5.423, 19.885], [5.417, 0.152, 19.365], [9.718, 6.386, 17.43], [7.386, 8.269, 22.602], [3.881, 5.546, 22.804], [7.339, 4.26, 19.024], [3.885, 0.3, 22.796], [5.632, 4.434, 23.094], [2.134, 3.06, 24.564], [10.021, 1.163, 17.376], [8.99, 4.335, 20.99], [7.293, 6.774, 18.891], [0.38, 7.021, 24.186], [9.169, 7.101, 20.55], [3.959, 7.906, 20.562], [9.13, 0.613, 24.61], [7.112, 9.604, 18.881], [7.384, 5.546, 22.803], [2.129, 4.433, 23.093], [3.884, 3.022, 22.607], [3.507, 1.314, 19.32], [10.022, 3.456, 15.614], [1.539, 10.082, 17.248], [1.195, 7.533, 15.966], [0.764, 5.321, 15.258], [5.68, 6.883, 20.773], [3.884, 0.791, 15.603], [7.406, 10.421, 16.759], [7.355, 7.498, 14.514], [6.379, 4.256, 13.921], [8.654, 10.334, 13.163], [4.831, 3.672, 15.935], [4.159, 6.677, 18.678], [4.319, 9.666, 14.954], [8.14, 1.586, 15.638], [4.454, 3.77, 18.689], [9.854, 3.64, 18.513], [2.833, 7.073, 17.306], [1.554, 7.74, 18.65], [10.265, 8.154, 17.081], [7.895, 1.653, 18.593], [8.812, 2.916, 17.007], [9.589, 1.683, 14.018], [8.8, 8.735, 16.026]]}, "run_times": ["melt and quench of 2 cells with the learned potential PET-MAD, 64 runs (168 atoms): 2,176 to 6,065 s each on 4 vCPUs (AMD EPYC, Intel Xeon).", "r²SCAN relaxation in VASP, 128 runs (168 atoms): 936 to 8,833 s each on 16 vCPUs (AMD EPYC, Intel Xeon).", "HSE06 single point in VASP, 4 runs (168 atoms): 1,689 to 2,091 s each on 16 vCPUs (AMD EPYC)."]}